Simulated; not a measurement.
{"formula": "C9H11N3O2S", "space_group": "P-1", "property": "electric field gradients and quadrupole couplings", "method": {"name": "r²SCAN+rVV10", "program": "dft", "known_error": "In our tests on 74 crystals, 83 quadrupole couplings of various elements lay typically 10% from the measured ones, and within 25% four times in five, though small ones can be far off."}, "notes": ["The gradients are for atoms at rest. Vzz is the tensor's principal value of largest size. A coupling is the size of eQVzz/h, for the isotope's tabulated quadrupole moment Q (Stone, IAEA, INDC(NDS)-0833, 2021). A site's number counts its element's sites in the structure's order.", "Our tests had no ²H, and no ¹⁴N in a molecule. Where water or a CH₃, NH₃ or NH₄ group turns, a measured coupling is an average, and can be far smaller.", "The remaining notes are on the crystal's structure and ground state.", "In a crystal of molecules, the gap in r²SCAN+rVV10 was typically 35 to 45% narrower than by G₀W₀ in our tests."], "caution": "Some of these results are doubtful; see the notes after them.", "structure": {"cell": {"a": 4.545, "b": 8.441, "c": 13.547, "alpha": 77.07, "beta": 85.88, "gamma": 75.25}, "sites": [["C", "2i", 0.0615, 0.3208, 0.1638], ["C", "2i", 0.0836, 0.0244, 0.2041], ["C", "2i", 0.1171, 0.953, 0.8729], ["C", "2i", 0.1388, 0.6566, 0.9134], ["C", "2i", 0.1483, 0.2361, 0.8264], ["C", "2i", 0.1756, 0.1612, 0.2232], ["C", "2i", 0.2162, 0.6984, 0.5553], ["C", "2i", 0.2273, 0.7924, 0.9328], ["C", "2i", 0.383, 0.129, 0.3055], ["H", "2i", 0.0972, 0.7103, 0.1715], ["H", "2i", 0.1344, 0.4258, 0.1784], ["H", "2i", 0.167, 0.902, 0.2523], ["H", "2i", 0.2212, 0.2228, 0.7493], ["H", "2i", 0.2316, 0.5333, 0.9597], ["H", "2i", 0.2667, 0.3162, 0.8517], ["H", "2i", 0.2302, 0.4507, 0.5748], ["H", "2i", 0.2455, 0.9341, 0.5607], ["H", "2i", 0.458, 0.5045, 0.6562], ["H", "2i", 0.4504, -0.0006, 0.3484], ["H", "2i", 0.4874, 0.8668, 0.0084], ["O", "2i", 0.226, 0.0773, 0.8953], ["O", "2i", 0.4201, 0.7663, 0.0096], ["N", "2i", 0.2985, 0.5382, 0.6021], ["N", "2i", 0.323, 0.8085, 0.5915], ["N", "2i", 0.4831, 0.2448, 0.3295], ["S", "2i", 0.0094, 0.2312, 0.5479]], "relaxed_in": "r²SCAN+rVV10", "starting_structure": "a measured one from the Crystallography Open Database"}, "values": {"sites": {"C1": {"Vzz_1e21_V_per_m2": 2.61, "asymmetry": 0.04}, "C2": {"Vzz_1e21_V_per_m2": 2.03, "asymmetry": 0.15}, "C3": {"Vzz_1e21_V_per_m2": -2.99, "asymmetry": 0.77}, "C4": {"Vzz_1e21_V_per_m2": 2.19, "asymmetry": 0.31}, "C5": {"Vzz_1e21_V_per_m2": 4.74, "asymmetry": 0.11}, "C6": {"Vzz_1e21_V_per_m2": 1.95, "asymmetry": 0.43}, "C7": {"Vzz_1e21_V_per_m2": 2.52, "asymmetry": 0.54}, "C8": {"Vzz_1e21_V_per_m2": -3.21, "asymmetry": 0.36}, "C9": {"Vzz_1e21_V_per_m2": 2.39, "asymmetry": 0.44}, "H1": {"Vzz_1e21_V_per_m2": 2.69, "asymmetry": 0.08, "isotope": "2H", "quadrupole_coupling_size_MHz": 0.186, "highest_NQR_line_MHz": 0.143}, "H2": {"Vzz_1e21_V_per_m2": 2.94, "asymmetry": 0.06, "isotope": "2H", "quadrupole_coupling_size_MHz": 0.203, "highest_NQR_line_MHz": 0.155}, "H3": {"Vzz_1e21_V_per_m2": 2.86, "asymmetry": 0.1, "isotope": "2H", "quadrupole_coupling_size_MHz": 0.198, "highest_NQR_line_MHz": 0.153}, "H4": {"Vzz_1e21_V_per_m2": 2.69, "asymmetry": 0.09, "isotope": "2H", "quadrupole_coupling_size_MHz": 0.186, "highest_NQR_line_MHz": 0.143}, "H5": {"Vzz_1e21_V_per_m2": 2.82, "asymmetry": 0.07, "isotope": "2H", "quadrupole_coupling_size_MHz": 0.195, "highest_NQR_line_MHz": 0.15}, "H6": {"Vzz_1e21_V_per_m2": 2.75, "asymmetry": 0.09, "isotope": "2H", "quadrupole_coupling_size_MHz": 0.19, "highest_NQR_line_MHz": 0.147}, "H7": {"Vzz_1e21_V_per_m2": 3.26, "asymmetry": 0.19, "isotope": "2H", "quadrupole_coupling_size_MHz": 0.225, "highest_NQR_line_MHz": 0.179}, "H8": {"Vzz_1e21_V_per_m2": 2.98, "asymmetry": 0.23, "isotope": "2H", "quadrupole_coupling_size_MHz": 0.206, "highest_NQR_line_MHz": 0.166}, "H9": {"Vzz_1e21_V_per_m2": 3.67, "asymmetry": 0.16, "isotope": "2H", "quadrupole_coupling_size_MHz": 0.254, "highest_NQR_line_MHz": 0.2}, "H10": {"Vzz_1e21_V_per_m2": 2.62, "asymmetry": 0.1, "isotope": "2H", "quadrupole_coupling_size_MHz": 0.181, "highest_NQR_line_MHz": 0.14}, "H11": {"Vzz_1e21_V_per_m2": 4.01, "asymmetry": 0.13, "isotope": "2H", "quadrupole_coupling_size_MHz": 0.277, "highest_NQR_line_MHz": 0.217}, "O1": {"Vzz_1e21_V_per_m2": 17.2, "asymmetry": 0.87, "isotope": "17O", "quadrupole_coupling_size_MHz": 10.6, "highest_NQR_line_MHz": 2.88}, "O2": {"Vzz_1e21_V_per_m2": 15.1, "asymmetry": 0.83, "isotope": "17O", "quadrupole_coupling_size_MHz": 9.35, "highest_NQR_line_MHz": 2.55}, "N1": {"Vzz_1e21_V_per_m2": -7.35, "asymmetry": 0.31, "Vzz_axis": "at 87° to the line to its nearest atom, an H", "isotope": "14N", "quadrupole_coupling_size_MHz": 3.63, "highest_NQR_line_MHz": 3.01}, "N2": {"Vzz_1e21_V_per_m2": -9.01, "asymmetry": 0.56, "Vzz_axis": "at 89° to the line to its nearest atom, an H", "isotope": "14N", "quadrupole_coupling_size_MHz": 4.45, "highest_NQR_line_MHz": 3.97}, "N3": {"Vzz_1e21_V_per_m2": -10.0, "asymmetry": 0.51, "Vzz_axis": "at 40° to its shortest bond (to C)", "isotope": "14N", "quadrupole_coupling_size_MHz": 4.94, "highest_NQR_line_MHz": 4.34}, "S": {"Vzz_1e21_V_per_m2": 21.6, "asymmetry": 0.37, "isotope": "33S", "quadrupole_coupling_size_MHz": 36.3, "highest_NQR_line_MHz": 18.5}}}, "ground_state": {"method": "r²SCAN+rVV10", "program": "dft", "energy_above_hull_meV_per_atom": 239, "magnetic_order": "none"}, "notes_on_the_results": {"notes": ["By Löwdin's projections, N1's p orbital along the axis of Vzz holds 1.64 electrons, and the two across it 1.29 each on average; N2's p orbital along the axis of Vzz holds 1.57 electrons, and the two across it 1.17 each on average; N3's p orbital along the axis of Vzz holds 1.57 electrons, and the two across it 1.11 each on average. These counts move charge from anions to cations, so they compare only between sites with like neighbours, and to about 0.03 electron. In our tests such counts followed large changes of a gradient, but not always those of about 10%.", "Where the asymmetry is near 1, Vzz's sign and axis say little.", "The remaining notes are on the crystal's structure and ground state.", "Its volume ends 5% smaller than in the measured structure from which it began. The calculation leaves out thermal and zero-point expansion."]}, "run_times": {"this_property": ["r²SCAN+rVV10 single point with electric field gradients (52 atoms, 96 k-points): 50 s on 16 vCPUs (Intel Xeon).", "r²SCAN+rVV10 single point (52 atoms, 96 k-points): 90 s on 16 vCPUs (Intel Xeon).", "Together these used 37 vCPU-minutes."]}}